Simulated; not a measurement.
{"formula": "O", "space_group": "Fmmm", "property": "effective masses", "method": {"name": "r²SCAN+rVV10 without spin–orbit coupling or phonons, as the bare bands' conductivity masses, averaged over each edge's carriers at 300 K", "program": "The DFT code and BoltzTraP2 26.3.1"}, "notes": ["A carrier's mass is the harmonic mean over directions.", "The distance to the next band is the least at one k-point, among the states within 0.1 eV of the edge.", "The moments are held in their order, which a real crystal may have lost at 300 K. Another order, even of nearly the same energy, can halve or double a heavy mass.", "Values are capped at 50 mₑ. A heavier mass is only rough, and the interpolation's noise can make it far too light.", "The remaining notes are on the crystal's structure and ground state.", "Where the moments lie on non-metals, the gap in r²SCAN+rVV10 can be far narrower than a hybrid functional's.", "r²SCAN+rVV10 can choose the wrong magnetic order, or give one to a crystal that really has none."], "caution": "Some of these results are doubtful; see the notes after them.", "structure": {"cell": {"a": 3.337, "b": 4.446, "c": 7.376}, "sites": [["O", "8i", 0, 0, 0.0817]], "relaxed_in": "r²SCAN+rVV10", "starting_structure": "a calculated one from the Materials Project"}, "values": {"electron_mass_mₑ": 3.1, "electron_masses_by_direction_mₑ": {"along a": 2.4, "along b": 2.7, "along c": 5.2}, "electron_density_of_states_mass_mₑ": 6.0, "effective_density_of_conduction_states_at_300_K_per_cm3": 3.6e+20, "distance_to_the_next_conduction_band_of_its_spin_eV": 0.26, "hole_mass_mₑ": 4.0, "hole_masses_by_direction_mₑ": {"along a": 2.2, "along c": 3.5, "along b": "over 50"}, "hole_density_of_states_mass_mₑ": 6.5, "effective_density_of_valence_states_at_300_K_per_cm3": 4.2e+20, "distance_to_the_next_valence_band_of_its_spin_eV": 0.32}, "ground_state": {"method": "r²SCAN+rVV10", "program": "dft", "energy_above_hull_meV_per_atom": 0, "magnetic_order": "antiferromagnetic"}, "notes_on_the_results": {"notes": ["Holes: 2.17 mₑ along a, 3.55 along c and 170 along b, with a harmonic mean of 4.01. Their density-of-states mass, with all bands and valleys, is 6.54 mₑ. At the edge's own wavevector, the next band of its spin lies 0.51 eV lower. Among the states within 0.1 eV of the edge, that vertical distance falls to about 0.32 eV.", "The gap of these bands, 2.48 eV, is well under HSE06's, 4.37, so their edges may be other states than the real ones, or have other shapes.", "The magnetic cell is twice as large as the crystal's primitive cell. That folds the bands, so the next band can be the same one, brought from another wavevector.", "The remaining notes are on the crystal's structure and ground state.", "The crystal's relaxation began in space group R-3m with 2 atoms in the primitive cell, and didn't keep that symmetry."], "on_the_method": {"known_error": "We have no test on magnets or on crystals of molecules or on bands as narrow as its electrons' and holes', whose masses depend strongly on the functional, and whose real carriers often hop as small polarons."}}, "run_times": {"this_property": ["r²SCAN+rVV10 single point with band energies, 5 runs (4 atoms, 756 k-points, spin-polarised): from 8 s (bands at 5 k-points) to 12 s (bands at 287 k-points) on 4 vCPUs (Intel Xeon), summing to 51 s.", "BoltzTraP2, band interpolation and Boltzmann transport (4 atoms, 8 bands, 523 irreducible k-points): 58 s on 4 vCPUs (AMD EPYC).", "Together these used 7.3 vCPU-minutes."]}}